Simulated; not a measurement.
{"material": "amorphous Mg₂Y₂O₅ on InGaAs₂", "family": "amorphous insulators on silicon, germanium and other cubic channels", "design": {"channel": "InGaAs2", "host": "Y", "guest": "Mg", "share": 0.5, "nitrogen": 0}, "what": "one periodic stack of amorphous Mg₂Y₂O₅ and InGaAs₂(001), with two interfaces", "formula": "Ga24In24Mg34Y34As40O97", "method": "A stack is periodic, with two abrupt interfaces on InGaAs₂(001), and has no native oxide, interlayer, hydrogen or fixed charge. Both of the channel's faces end in Ga and In. The insulator has just enough extra anions to take the electrons of the faces' cut bonds. The channel is an unstrained, ordered cell of eight atoms, and not a random alloy. The insulator was melted and quenched between the faces by the learned potential PET-MAD, with every mass set to 25 u, under restraints that keep the channel whole, its back bonds free of anions, the anions apart and the film unpolarised. Then r²SCAN relaxed it for up to about eight steps at one k-point, with the channel's inner planes held, and lined up the two sides by the potentials at their atoms. The insulator's edges are medians over 6 cells of the glass alone, which PET-MAD quenched and r²SCAN relaxed. They are from PBE0 with 1/ε∞ of exact exchange, in one snapshot of PET-MAD's zero-point and 300 K vibrations. The channel's edges are HSE06's at r²SCAN's lattice, with the valence edge raised as spin–orbit coupling raises r²SCAN's. The code is our DFT code, but for the channel's lattice and spin–orbit shift and the glass's ε∞, which are VASP's.", "check_against_measurements": {"summary": "This method failed its check, against internal photoemission from one group on 12 channels and photoemission from seven groups on silicon. Between channels, a change in the insulator's conduction edge over the channel's valence edge was 0.68 eV off (root mean square), where 0.5 was allowed and predicting no change gives 0.70. A change of insulator was 0.69 eV off for electrons, against 0.64, and 0.87 for holes, against 0.92. Without silica, both were about twice as far off as predicting no change. Against internal photoemission, the conduction edges of insulators other than silica lay 0.5 eV too low on silicon, on average, and 0.5 eV too high on germanium. Barriers for holes were 0.7 eV too high on average, and Al₂O₃'s and HfO₂'s on silicon 0.9 to 2.3 eV too high. Nine of the alloy channels weren't compared, SiGe among them. The channel's gap, which the barrier for electrons subtracts, is unchecked, as are the density, the permittivity and the bonds.", "properties": {}}, "caveats": ["The potential feels no long-range field, and it sets where the ions near the interface end up, and so the interface's dipole. Melting eight pairs again in r²SCAN moved their mean barriers by up to 0.7 eV, and the standard errors leave that out.", "A stack has a gap if r²SCAN gives it over 0.3 eV at its one k-point. The others are averaged in, and the mean is unsound if they are the majority.", "By our own rule, a cell is partly crystallised if its cations' strongest Bragg peak is over half a perfect crystal's. Glassy ones have 0.15 to 0.4 of it, and some lie between.", "The hybrid's gaps of these glasses can miss those of real films by about 2 eV either way. Silica's is 9.9 eV against a measured 8.9 (Afanas'ev and Stesmans, 2000)."], "this_stack": {"electron_barrier_ev": 2.367, "hole_barrier_ev": 2.782, "r2scan_gap_at_one_k_point_ev": 1.406}, "mean_of_all_stacks": {"electron_barrier_ev": 2.428, "hole_barrier_ev": 2.721, "percent_with_a_gap": 100.0}, "partly_crystallised": false, "strongest_bragg_peak_of_the_cations": 0.18, "mean_atom_of_the_channel_faces": {"bonds_to_insulator_anions": 2.062, "bonds_to_insulator_cations": 0.312, "bonds_along_the_face": 0.0, "share_with_under_four_bonds": 0.125}, "largest_force_left_ev_angstrom": 0.083, "quench_ps": 13.8, "structure_from_learned_potential": {"lattice_angstrom": [[11.782, 0.0, 0.0], [0.0, 11.782, 0.0], [0.0, 0.0, 33.487]], "sites_fractional": [["Ga", 0.0187, 0.0368, 0.443], ["In", 0.2533, 0.2469, 0.4541], ["Ga", 0.0396, 0.5148, 0.4323], ["In", 0.243, 0.7624, 0.4347], ["Ga", 0.5318, 0.0182, 0.4361], ["In", 0.7296, 0.2675, 0.4498], ["Ga", 0.5173, 0.5316, 0.437], ["In", 0.7476, 0.7338, 0.4514], ["As", 0.1395, 0.3673, 0.3959], ["As", 0.3906, 0.1366, 0.3994], ["As", 0.107, 0.8929, 0.3949], ["As", 0.3942, 0.6473, 0.3948], ["As", 0.6142, 0.3843, 0.3964], ["As", 0.8872, 0.1536, 0.4024], ["As", 0.6342, 0.872, 0.3978], ["As", 0.8935, 0.636, 0.3979], ["Ga", 0.0066, 0.2587, 0.3528], ["In", 0.2579, 0.0096, 0.3529], ["Ga", 0.0006, 0.7569, 0.3514], ["In", 0.2601, 0.507, 0.3524], ["Ga", 0.501, 0.2538, 0.3521], ["In", 0.762, 0.0109, 0.3548], ["Ga", 0.512, 0.7636, 0.3506], ["In", 0.7581, 0.5071, 0.3533], ["As", 0.1151, 0.125, 0.3078], ["As", 0.385, 0.375, 0.3078], ["As", 0.1151, 0.625, 0.3078], ["As", 0.385, 0.875, 0.3078], ["As", 0.6151, 0.125, 0.3078], ["As", 0.885, 0.375, 0.3078], ["As", 0.6151, 0.625, 0.3078], ["As", 0.885, 0.875, 0.3078], ["Ga", 0.0, 0.0, 0.2639], ["In", 0.25, 0.25, 0.2639], ["Ga", 0.0, 0.5, 0.2639], ["In", 0.25, 0.75, 0.2639], ["Ga", 0.5, 0.0, 0.2639], ["In", 0.75, 0.25, 0.2639], ["Ga", 0.5, 0.5, 0.2639], ["In", 0.75, 0.75, 0.2639], ["As", 0.1151, 0.375, 0.2199], ["As", 0.385, 0.125, 0.2199], ["As", 0.1151, 0.875, 0.2199], ["As", 0.385, 0.625, 0.2199], ["As", 0.6151, 0.375, 0.2199], ["As", 0.885, 0.125, 0.2199], ["As", 0.6151, 0.875, 0.2199], ["As", 0.885, 0.625, 0.2199], ["Ga", 0.0, 0.25, 0.1759], ["In", 0.25, 0.0, 0.1759], ["Ga", 0.0, 0.75, 0.1759], ["In", 0.25, 0.5, 0.1759], ["Ga", 0.5, 0.25, 0.1759], ["In", 0.75, 0.0, 0.1759], ["Ga", 0.5, 0.75, 0.1759], ["In", 0.75, 0.5, 0.1759], ["As", 0.1151, 0.125, 0.1319], ["As", 0.385, 0.375, 0.1319], ["As", 0.1151, 0.625, 0.1319], ["As", 0.385, 0.875, 0.1319], ["As", 0.6151, 0.125, 0.1319], ["As", 0.885, 0.375, 0.1319], ["As", 0.6151, 0.625, 0.1319], ["As", 0.885, 0.875, 0.1319], ["Ga", 0.0048, 0.0013, 0.0887], ["In", 0.2506, 0.2453, 0.0848], ["Ga", 0.0071, 0.4971, 0.0886], ["In", 0.2475, 0.7512, 0.0876], ["Ga", 0.5058, 0.9967, 0.0849], ["In", 0.7421, 0.2524, 0.0881], ["Ga", 0.5026, 0.4989, 0.0898], ["In", 0.7465, 0.7542, 0.0876], ["As", 0.1134, 0.3766, 0.0403], ["As", 0.3855, 0.115, 0.0387], ["As", 0.1271, 0.8874, 0.042], ["As", 0.3814, 0.6133, 0.0466], ["As", 0.5957, 0.37, 0.0413], ["As", 0.8811, 0.1228, 0.0479], ["As", 0.6201, 0.8722, 0.0389], ["As", 0.8955, 0.6319, 0.0468], ["Ga", 0.9714, 0.2593, 0.0027], ["In", 0.2845, 0.9678, 0.9892], ["Ga", 0.9991, 0.7715, 0.0033], ["In", 0.2844, 0.4653, 0.9984], ["Ga", 0.4667, 0.2416, 0.987], ["In", 0.7845, 0.9828, 0.998], ["Ga", 0.4868, 0.735, 0.0015], ["In", 0.7716, 0.4765, 0.0174], ["Y", 0.9049, 0.4664, 0.9109], ["O", 0.7202, 0.3751, 0.5029], ["Y", 0.8657, 0.4641, 0.7754], ["Mg", 0.1423, 0.6949, 0.6493], ["Mg", 0.2896, 0.0141, 0.4962], ["O", 0.8102, 0.1027, 0.7849], ["O", 0.1744, 0.3207, 0.5788], ["O", 0.9923, 0.2995, 0.7835], ["Y", 0.1871, 0.9664, 0.7821], ["Mg", 0.3744, 0.6453, 0.5812], ["O", 0.0996, 0.5475, 0.6214], ["O", 0.2954, 0.5762, 0.8648], ["Y", 0.0466, 0.729, 0.5016], ["Y", 0.5266, 0.8279, 0.5222], ["O", 0.6656, 0.1863, 0.635], ["O", 0.8869, 0.8537, 0.9765], ["O", 0.1245, 0.4178, 0.7063], ["O", 0.044, 0.8528, 0.6457], ["O", 0.0329, 0.0481, 0.6026], ["Mg", 0.9419, 0.7917, 0.9236], ["O", 0.9136, 0.3103, 0.6302], ["Y", 0.4286, 0.551, 0.6876], ["Mg", 0.505, 0.0296, 0.772], ["O", 0.4554, 0.9693, 0.4831], ["Y", 0.0487, 0.0489, 0.5352], ["Mg", 0.698, 0.5313, 0.7049], ["O", 0.6158, 0.0042, 0.7252], ["O", 0.7225, 0.6711, 0.6704], ["Mg", 0.779, 0.7579, 0.5452], ["Y", 0.8702, 0.2608, 0.8413], ["Y", 0.1743, 0.3561, 0.7656], ["Y", 0.3021, 0.7521, 0.8452], ["O", 0.3381, 0.3544, 0.8011], ["Y", 0.1178, 0.6539, 0.7465], ["O", 0.9339, 0.9911, 0.4873], ["O", 0.067, 0.8505, 0.5552], ["O", 0.7919, 0.9199, 0.6461], ["Mg", 0.8435, 0.6408, 0.8444], ["O", 0.9741, 0.9427, 0.8944], ["Y", 0.1605, 0.2702, 0.925], ["Mg", 0.7815, 0.0129, 0.7357], ["Y", 0.0221, 0.0438, 0.67], ["Y", 0.5123, 0.3252, 0.6255], ["O", 0.2581, 0.7611, 0.605], ["Mg", 0.6808, 0.4339, 0.8557], ["O", 0.3023, 0.2653, 0.726], ["O", 0.5313, 0.9443, 0.6439], ["O", 0.473, 0.6586, 0.6277], ["Mg", 0.4452, 0.3153, 0.754], ["Y", 0.0563, 0.3858, 0.527], ["Y", 0.5303, 0.1307, 0.5208], ["O", 0.5144, 0.1901, 0.7896], ["O", 0.2076, 0.8491, 0.4882], ["O", 0.2683, 0.6943, 0.6935], ["O", 0.5815, 0.2088, 0.9539], ["Y", 0.4056, 0.7903, 0.7574], ["Y", 0.2851, 0.096, 0.6982], ["Y", 0.4496, 0.5656, 0.9054], ["O", 0.7982, 0.8029, 0.822], ["O", 0.8149, 0.8483, 0.7258], ["Y", 0.7977, 0.3033, 0.5667], ["Mg", 0.9372, 0.8753, 0.5943], ["O", 0.2212, 0.7875, 0.7812], ["Y", 0.6071, 0.7843, 0.8433], ["O", 0.4538, 0.7461, 0.8823], ["O", 0.4883, 0.4793, 0.7446], ["Mg", 0.2837, 0.5327, 0.5059], ["O", 0.5438, 0.6664, 0.9563], ["Y", 0.8863, 0.7613, 0.6674], ["O", 0.4448, 0.2238, 0.5743], ["Y", 0.3963, 0.057, 0.6043], ["O", 0.9505, 0.634, 0.78], ["Mg", 0.8371, 0.5071, 0.5005], ["O", 0.0142, 0.6435, 0.6902], ["Y", 0.6909, 0.0158, 0.6005], ["Mg", 0.3147, 0.3029, 0.5432], ["Mg", 0.1291, 0.1324, 0.8482], ["O", 0.5163, 0.8821, 0.7986], ["O", 0.8377, 0.431, 0.707], ["Y", 0.9931, 0.463, 0.668], ["O", 0.8555, 0.3603, 0.979], ["O", 0.4138, 0.8544, 0.9735], ["O", 0.1435, 0.1893, 0.6593], ["O", 0.8863, 0.1209, 0.7062], ["O", 0.7879, 0.0995, 0.9506], ["O", 0.4277, 0.1685, 0.6588], ["O", 0.0319, 0.1839, 0.9609], ["Mg", 0.5186, 0.8152, 0.9291], ["O", 0.497, 0.7461, 0.7046], ["Mg", 0.6745, 0.2177, 0.7741], ["O", 0.4359, 0.4862, 0.4812], ["O", 0.9717, 0.2232, 0.5477], ["O", 0.3778, 0.7228, 0.5306], ["O", 0.0634, 0.713, 0.9589], ["O", 0.1129, 0.0493, 0.7287], ["O", 0.0336, 0.053, 0.8079], ["O", 0.2303, 0.9843, 0.8476], ["Mg", 0.1402, 0.922, 0.8961], ["O", 0.2567, 0.9906, 0.558], ["O", 0.3566, 0.4885, 0.5609], ["O", 0.8645, 0.677, 0.5018], ["O", 0.3516, 0.984, 0.748], ["Mg", 0.3394, 0.5179, 0.8101], ["O", 0.6367, 0.598, 0.4681], ["O", 0.1998, 0.53, 0.7792], ["O", 0.8833, 0.4667, 0.845], ["O", 0.5897, 0.4716, 0.6637], ["O", 0.1614, 0.7676, 0.8832], ["O", 0.6398, 0.1119, 0.4657], ["O", 0.6964, 0.8492, 0.4967], ["O", 0.2611, 0.2113, 0.8732], ["O", 0.0175, 0.208, 0.8809], ["O", 0.8962, 0.464, 0.555], ["Y", 0.573, 0.5033, 0.5245], ["O", 0.6342, 0.4233, 0.5829], ["Mg", 0.2349, 0.3252, 0.6761], ["Y", 0.7878, 0.2629, 0.6795], ["O", 0.336, 0.3133, 0.9687], ["Y", 0.3799, 0.809, 0.6541], ["Mg", 0.1612, 0.9204, 0.6066], ["Y", 0.1573, 0.6083, 0.915], ["Mg", 0.9862, 0.5912, 0.579], ["Mg", 0.5722, 0.1197, 0.6837], ["O", 0.2362, 0.015, 0.9325], ["Y", 0.6446, 0.8509, 0.6872], ["Mg", 0.7383, 0.2648, 0.9499], ["O", 0.4828, 0.1055, 0.8768], ["Y", 0.6432, 0.0718, 0.9039], ["O", 0.2223, 0.3743, 0.4974], ["O", 0.729, 0.3471, 0.8053], ["O", 0.639, 0.2432, 0.7177], ["O", 0.7984, 0.102, 0.8688], ["O", 0.2772, 0.9701, 0.6476], ["Y", 0.6484, 0.5965, 0.6161], ["Mg", 0.2344, 0.4596, 0.6018], ["O", 0.1078, 0.5865, 0.5363], ["O", 0.7672, 0.3394, 0.8977], ["O", 0.6281, 0.6715, 0.5543], ["O", 0.5164, 0.4182, 0.8704], ["O", 0.0823, 0.4357, 0.9211], ["Mg", 0.2451, 0.8188, 0.5453], ["O", 0.1437, 0.6211, 0.4562], ["O", 0.8107, 0.9225, 0.5609], ["Mg", 0.5802, 0.5641, 0.7862], ["O", 0.1424, 0.0987, 0.4743], ["Mg", 0.8182, 0.7311, 0.767], ["O", 0.6351, 0.8919, 0.8982], ["Mg", 0.9326, 0.0983, 0.9184], ["Mg", 0.3314, 0.0609, 0.8873], ["Y", 0.4346, 0.2654, 0.8469], ["O", 0.7235, 0.5923, 0.7583], ["Mg", 0.9709, 0.1413, 0.7603], ["O", 0.9007, 0.647, 0.8994], ["Mg", 0.7756, 0.9997, 0.509], ["O", 0.6672, 0.6008, 0.8416], ["O", 0.3066, 0.5578, 0.9476], ["Y", 0.8793, 0.9703, 0.835], ["O", 0.3434, 0.4225, 0.6479], ["O", 0.3532, 0.1785, 0.5019], ["Mg", 0.0554, 0.2266, 0.6057], ["O", 0.4401, 0.6553, 0.8011], ["O", 0.5297, 0.9808, 0.5623], ["O", 0.8744, 0.7081, 0.598], ["O", 0.7119, 0.1376, 0.5469], ["O", 0.9635, 0.4416, 0.4724]]}, "structure_after_r2scan": {"lattice_angstrom": [[11.782, 0.0, 0.0], [0.0, 11.782, 0.0], [0.0, 0.0, 33.487]], "sites_fractional": [["Ga", 0.0101, 0.0213, 0.4428], ["In", 0.2437, 0.23, 0.4532], ["Ga", 0.0348, 0.5012, 0.4327], ["In", 0.2341, 0.7488, 0.4357], ["Ga", 0.5224, 0.0055, 0.4348], ["In", 0.7196, 0.2518, 0.4488], ["Ga", 0.5074, 0.5192, 0.4357], ["In", 0.7396, 0.7178, 0.4512], ["As", 0.1358, 0.358, 0.3952], ["As", 0.3863, 0.1302, 0.3984], ["As", 0.1033, 0.8829, 0.3945], ["As", 0.3895, 0.6428, 0.3947], ["As", 0.6093, 0.3747, 0.3956], ["As", 0.8828, 0.1458, 0.4025], ["As", 0.6303, 0.8623, 0.3974], ["As", 0.8915, 0.6291, 0.3984], ["Ga", 0.0017, 0.2537, 0.3527], ["In", 0.2528, 0.0036, 0.3533], ["Ga", 0.9965, 0.7513, 0.3513], ["In", 0.2553, 0.502, 0.353], ["Ga", 0.4972, 0.2488, 0.3516], ["In", 0.7572, 0.0053, 0.3555], ["Ga", 0.5082, 0.7595, 0.3504], ["In", 0.7539, 0.5018, 0.354], ["As", 0.1151, 0.125, 0.3078], ["As", 0.385, 0.375, 0.3078], ["As", 0.1151, 0.625, 0.3078], ["As", 0.385, 0.875, 0.3078], ["As", 0.6151, 0.125, 0.3078], ["As", 0.885, 0.375, 0.3078], ["As", 0.6151, 0.625, 0.3078], ["As", 0.885, 0.875, 0.3078], ["Ga", 0.0, 0.0, 0.2639], ["In", 0.25, 0.25, 0.2639], ["Ga", 0.0, 0.5, 0.2639], ["In", 0.25, 0.75, 0.2639], ["Ga", 0.5, 0.0, 0.2639], ["In", 0.75, 0.25, 0.2639], ["Ga", 0.5, 0.5, 0.2639], ["In", 0.75, 0.75, 0.2639], ["As", 0.1151, 0.375, 0.2199], ["As", 0.385, 0.125, 0.2199], ["As", 0.1151, 0.875, 0.2199], ["As", 0.385, 0.625, 0.2199], ["As", 0.6151, 0.375, 0.2199], ["As", 0.885, 0.125, 0.2199], ["As", 0.6151, 0.875, 0.2199], ["As", 0.885, 0.625, 0.2199], ["Ga", 0.0, 0.25, 0.1759], ["In", 0.25, 0.0, 0.1759], ["Ga", 0.0, 0.75, 0.1759], ["In", 0.25, 0.5, 0.1759], ["Ga", 0.5, 0.25, 0.1759], ["In", 0.75, 0.0, 0.1759], ["Ga", 0.5, 0.75, 0.1759], ["In", 0.75, 0.5, 0.1759], ["As", 0.1151, 0.125, 0.1319], ["As", 0.385, 0.375, 0.1319], ["As", 0.1151, 0.625, 0.1319], ["As", 0.385, 0.875, 0.1319], ["As", 0.6151, 0.125, 0.1319], ["As", 0.885, 0.375, 0.1319], ["As", 0.6151, 0.625, 0.1319], ["As", 0.885, 0.875, 0.1319], ["Ga", 0.0037, 0.0013, 0.0885], ["In", 0.2486, 0.2453, 0.0846], ["Ga", 0.0047, 0.4979, 0.0881], ["In", 0.2474, 0.7503, 0.0874], ["Ga", 0.5041, 0.9961, 0.0848], ["In", 0.742, 0.2521, 0.0879], ["Ga", 0.5027, 0.4975, 0.0894], ["In", 0.7471, 0.7529, 0.087], ["As", 0.1074, 0.3726, 0.0399], ["As", 0.3788, 0.1094, 0.0386], ["As", 0.1222, 0.8834, 0.0416], ["As", 0.3765, 0.6077, 0.0466], ["As", 0.5912, 0.364, 0.0408], ["As", 0.8773, 0.119, 0.0475], ["As", 0.6133, 0.8671, 0.0388], ["As", 0.8927, 0.6281, 0.0451], ["Ga", 0.9645, 0.2551, 0.0018], ["In", 0.2796, 0.9568, 0.9887], ["Ga", 0.9937, 0.7693, 0.0017], ["In", 0.2778, 0.4593, 0.9984], ["Ga", 0.4569, 0.2339, 0.9864], ["In", 0.7761, 0.9772, 0.9989], ["Ga", 0.4817, 0.7256, 0.0009], ["In", 0.7638, 0.4743, 0.0162], ["Y", 0.8923, 0.4559, 0.9101], ["O", 0.709, 0.357, 0.5015], ["Y", 0.8429, 0.4428, 0.7747], ["Mg", 0.1267, 0.6712, 0.6508], ["Mg", 0.2788, 0.9974, 0.4954], ["O", 0.7915, 0.076, 0.7841], ["O", 0.1599, 0.2978, 0.578], ["O", 0.9697, 0.2806, 0.7819], ["Y", 0.1706, 0.9479, 0.7822], ["Mg", 0.3577, 0.6237, 0.5792], ["O", 0.0837, 0.5238, 0.6223], ["O", 0.2839, 0.5616, 0.8654], ["Y", 0.0348, 0.7092, 0.5025], ["Y", 0.5139, 0.8084, 0.5201], ["O", 0.649, 0.163, 0.6342], ["O", 0.8756, 0.847, 0.9765], ["O", 0.1049, 0.3877, 0.7053], ["O", 0.0288, 0.8282, 0.6461], ["O", 0.0162, 0.0235, 0.6022], ["Mg", 0.9231, 0.7826, 0.9232], ["O", 0.8967, 0.2886, 0.6295], ["Y", 0.4126, 0.5283, 0.6852], ["Mg", 0.4844, 0.0022, 0.7718], ["O", 0.4445, 0.951, 0.4807], ["Y", 0.0394, 0.0261, 0.5352], ["Mg", 0.6722, 0.5052, 0.705], ["O", 0.5963, 0.9768, 0.7249], ["O", 0.7047, 0.6461, 0.6693], ["Mg", 0.7657, 0.736, 0.5452], ["Y", 0.8577, 0.2483, 0.8422], ["Y", 0.1547, 0.3303, 0.7647], ["Y", 0.2993, 0.738, 0.8434], ["O", 0.3231, 0.3364, 0.7991], ["Y", 0.0919, 0.6347, 0.75], ["O", 0.9247, 0.971, 0.4862], ["O", 0.0537, 0.8297, 0.5551], ["O", 0.7794, 0.8962, 0.6447], ["Mg", 0.8379, 0.6251, 0.8416], ["O", 0.9634, 0.9308, 0.8939], ["Y", 0.1499, 0.2649, 0.9239], ["Mg", 0.7623, 0.9892, 0.7349], ["Y", 0.0035, 0.0194, 0.6697], ["Y", 0.497, 0.3009, 0.6246], ["O", 0.243, 0.739, 0.604], ["Mg", 0.6667, 0.4195, 0.855], ["O", 0.2852, 0.241, 0.7253], ["O", 0.5184, 0.9214, 0.6424], ["O", 0.4567, 0.6344, 0.6259], ["Mg", 0.4299, 0.2936, 0.7523], ["Y", 0.043, 0.3623, 0.5263], ["Y", 0.5193, 0.1108, 0.5202], ["O", 0.4963, 0.1658, 0.7885], ["O", 0.194, 0.835, 0.4882], ["O", 0.2563, 0.6731, 0.693], ["O", 0.5718, 0.1988, 0.9536], ["Y", 0.3798, 0.7636, 0.754], ["Y", 0.2666, 0.0721, 0.6969], ["Y", 0.4377, 0.5488, 0.9051], ["O", 0.7834, 0.79, 0.8203], ["O", 0.7973, 0.8249, 0.7242], ["Y", 0.7848, 0.2818, 0.5662], ["Mg", 0.9218, 0.8544, 0.5946], ["O", 0.1997, 0.7678, 0.7808], ["Y", 0.5994, 0.7697, 0.8428], ["O", 0.4486, 0.726, 0.8812], ["O", 0.4859, 0.4533, 0.7395], ["Mg", 0.2692, 0.5133, 0.5037], ["O", 0.5367, 0.6532, 0.9561], ["Y", 0.8692, 0.7359, 0.6668], ["O", 0.4309, 0.2011, 0.5733], ["Y", 0.3819, 0.035, 0.6033], ["O", 0.9267, 0.6166, 0.7826], ["Mg", 0.8273, 0.4883, 0.5001], ["O", 0.9977, 0.6206, 0.6919], ["Y", 0.677, 0.9932, 0.5998], ["Mg", 0.3021, 0.2841, 0.5424], ["Mg", 0.1146, 0.1128, 0.8495], ["O", 0.4848, 0.8528, 0.7999], ["O", 0.8174, 0.4085, 0.7065], ["Y", 0.9747, 0.4402, 0.6683], ["O", 0.8477, 0.3547, 0.9781], ["O", 0.4104, 0.8455, 0.9727], ["O", 0.1279, 0.1636, 0.6583], ["O", 0.8674, 0.0979, 0.7053], ["O", 0.7786, 0.0907, 0.9507], ["O", 0.4111, 0.1453, 0.6579], ["O", 0.0241, 0.1782, 0.9601], ["Mg", 0.5112, 0.7999, 0.9278], ["O", 0.4814, 0.7232, 0.703], ["Mg", 0.6576, 0.1937, 0.7743], ["O", 0.4245, 0.4708, 0.4792], ["O", 0.9584, 0.2002, 0.5468], ["O", 0.3643, 0.7051, 0.5294], ["O", 0.0565, 0.7188, 0.9556], ["O", 0.0945, 0.0263, 0.7283], ["O", 0.0181, 0.0388, 0.8081], ["O", 0.2175, 0.9706, 0.847], ["Mg", 0.1291, 0.902, 0.8968], ["O", 0.2431, 0.9726, 0.5572], ["O", 0.3392, 0.4669, 0.5594], ["O", 0.853, 0.6578, 0.5017], ["O", 0.3322, 0.9595, 0.7464], ["Mg", 0.3091, 0.4968, 0.8118], ["O", 0.6266, 0.5833, 0.4667], ["O", 0.1695, 0.5037, 0.7801], ["O", 0.8675, 0.4498, 0.8441], ["O", 0.5731, 0.4466, 0.6607], ["O", 0.1543, 0.7526, 0.8791], ["O", 0.6268, 0.1003, 0.4639], ["O", 0.6842, 0.8316, 0.4955], ["O", 0.248, 0.1974, 0.8728], ["O", 0.0057, 0.1966, 0.8808], ["O", 0.8842, 0.4411, 0.5543], ["Y", 0.5626, 0.483, 0.5225], ["O", 0.6193, 0.4006, 0.5808], ["Mg", 0.2187, 0.3007, 0.6751], ["Y", 0.7698, 0.2404, 0.679], ["O", 0.3287, 0.3088, 0.9672], ["Y", 0.3659, 0.7861, 0.6525], ["Mg", 0.1456, 0.8951, 0.6069], ["Y", 0.1465, 0.601, 0.9143], ["Mg", 0.9737, 0.5678, 0.5792], ["Mg", 0.555, 0.0942, 0.6831], ["O", 0.2276, 0.996, 0.9318], ["Y", 0.6291, 0.8258, 0.686], ["Mg", 0.7289, 0.2554, 0.9508], ["O", 0.4712, 0.0918, 0.8769], ["Y", 0.6314, 0.0605, 0.9048], ["O", 0.2087, 0.3549, 0.4962], ["O", 0.7119, 0.3264, 0.8048], ["O", 0.624, 0.216, 0.7172], ["O", 0.784, 0.0901, 0.8686], ["O", 0.2639, 0.9467, 0.6463], ["Y", 0.6323, 0.5718, 0.6146], ["Mg", 0.2185, 0.4374, 0.6012], ["O", 0.0936, 0.5656, 0.5364], ["O", 0.7548, 0.3276, 0.898], ["O", 0.6148, 0.6498, 0.5529], ["O", 0.5016, 0.4026, 0.8684], ["O", 0.0702, 0.429, 0.9193], ["Mg", 0.233, 0.8015, 0.5449], ["O", 0.1414, 0.6043, 0.4573], ["O", 0.7964, 0.899, 0.5605], ["Mg", 0.558, 0.5429, 0.785], ["O", 0.1327, 0.0835, 0.4734], ["Mg", 0.7956, 0.7117, 0.7663], ["O", 0.6268, 0.8798, 0.897], ["Mg", 0.9232, 0.0867, 0.9188], ["Mg", 0.3189, 0.0469, 0.8867], ["Y", 0.4211, 0.2486, 0.8453], ["O", 0.703, 0.5727, 0.7573], ["Mg", 0.9498, 0.1207, 0.76], ["O", 0.8898, 0.6361, 0.8977], ["Mg", 0.7672, 0.9784, 0.509], ["O", 0.6524, 0.5859, 0.8394], ["O", 0.2951, 0.5511, 0.9475], ["Y", 0.8629, 0.9569, 0.8351], ["O", 0.3267, 0.399, 0.6468], ["O", 0.3439, 0.1612, 0.5005], ["Mg", 0.0399, 0.2035, 0.6053], ["O", 0.4105, 0.6259, 0.7965], ["O", 0.5163, 0.9595, 0.5608], ["O", 0.8615, 0.6842, 0.598], ["O", 0.7002, 0.115, 0.5458], ["O", 0.9546, 0.4267, 0.4713]]}, "definitions": "The barrier for holes is the channel's valence edge less the insulator's, and that for electrons is the insulator's conduction edge less the channel's. By our own rule, the glass's valence edge passes over one filled level for every 20 anions, which in oxides usually puts it 0.2 to 0.7 eV under the highest, and with nitrogen can put it further. Its conduction edge passes over up to as many empty levels that are spread over fewer than ten atoms.", "run_times": ["r²SCAN and HSE06 on the channel's crystal in our DFT code (8 atoms): 279 s on 16 vCPUs (AMD EPYC).", "melt, quench and vibrations of the glass with PET-MAD, 6 runs (108 atoms): 1,428 to 1,977 s each on 4 vCPUs (AMD EPYC).", "r²SCAN relaxation of the glass in our DFT code, 6 runs (108 atoms): 84 to 479 s each on 16 vCPUs (AMD EPYC, Intel Xeon).", "levels of the glass in our DFT code, once with HSE06 and twice with dielectric-dependent PBE0, 6 runs (108 atoms): 195 to 563 s each on 16 vCPUs (AMD EPYC, Intel Xeon).", "melt and quench of the insulator on the channel with PET-MAD, 10 runs (253 atoms): 1,013 to 1,316 s each on 16 vCPUs (AMD EPYC).", "r²SCAN relaxation of the stack in our DFT code, 10 runs (253 atoms): 282 to 669 s each on 16 vCPUs (AMD EPYC, Intel Xeon)."]}